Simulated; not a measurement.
{"material": "amorphous Si₀.₆Ge₀.₄O₂ on monolayer MoSe₂", "family": "amorphous insulators on monolayer channels", "design": {"channel": "MoSe2", "host": "Si", "guest": "Ge", "share": 0.4, "nitrogen": 0}, "what": "one cell of amorphous Si₀.₆Ge₀.₄O₂", "formula": "Ge15O76Si23", "method": "Quenched from the melt with the learned potential PET-MAD, which also gave the vibrations, and relaxed with its cell in r²SCAN (our DFT code). The gap with vibrations is from one snapshot, so its difference from the gap at rest is noisy. A gap is at Γ. It passes over one filled level for every 20 anions, and up to as many empty ones that are spread over fewer than ten atoms. The optical permittivity is from r²SCAN in VASP.", "check_against_measurements": {"summary": "This method failed its check, against 20 barriers for holes by photoemission on MoS₂ and WS₂ of one or more layers. A change of insulator was 1.31 eV off (root mean square), where 0.5 was allowed and predicting no change gives 1.28. The values were 1.0 eV off, and the worst, one each of TiO₂ and ZnO, 2.5 eV. Three changes of channel on silica were 0.95 eV off, against 0.57. Six conduction edges by internal photoemission were from 0.4 eV too low to 1.4 eV too high. These figures are from before hydrogen was tethered to the anions in the melt. The channel's gap, which the barrier for electrons subtracts, is unchecked, as are the density, the permittivity and the bonds.", "properties": {}}, "caveats": ["By our own rule, a cell is partly crystallised if its cations' strongest Bragg peak is over half a perfect crystal's. Glassy ones have 0.15 to 0.4 of it, and some lie between.", "The hybrid's gaps of these glasses can miss those of real films by about 2 eV either way. Silica's is 9.9 eV against a measured 8.9 (Afanas'ev and Stesmans, 2000)."], "quench_ps": 13.8, "partly_crystallised": false, "density_g_cm3": 2.581, "optical_permittivity_zz": 2.181, "gap_ev": {"r2scan": 5.007, "hse06": 6.215, "dielectric_dependent_pbe0": 9.27, "dielectric_dependent_pbe0_with_vibrations": 8.904}, "cations": {"Ge": {"anions_around": 4.0, "median_bond_angstrom": 1.745}, "Si": {"anions_around": 4.0, "median_bond_angstrom": 1.62}}, "largest_force_left_ev_angstrom": 0.028, "structure_from_learned_potential": {"lattice_angstrom": [[12.303, 0.0, 0.0], [0.0, 12.303, 0.0], [0.0, 0.0, 12.303]], "sites_fractional": [["O", 0.349, 0.8563, 0.1745], ["Ge", 0.9986, 0.1665, 0.3091], ["O", 0.1369, 0.8683, 0.2232], ["O", 0.7924, 0.4045, 0.9629], ["Si", 0.6229, 0.108, 0.8813], ["O", 0.5374, 0.8558, 0.2981], ["O", 0.6643, 0.4955, 0.4783], ["O", 0.9619, 0.5329, 0.8723], ["Si", 0.1737, 0.5736, 0.1104], ["O", 0.4343, 0.3615, 0.7458], ["O", 0.2074, 0.3253, 0.9819], ["Si", 0.279, 0.4644, 0.4568], ["O", 0.21, 0.1267, 0.5764], ["Si", 0.3967, 0.6733, 0.4401], ["O", 0.5723, 0.0389, 0.3967], ["O", 0.3575, 0.7633, 0.3552], ["Ge", 0.5506, 0.8519, 0.8498], ["Si", 0.4528, 0.2899, 0.8536], ["O", 0.3578, 0.2027, 0.8669], ["Si", 0.0086, 0.3517, 0.671], ["O", 0.8272, 0.8994, 0.9057], ["O", 0.0803, 0.1895, 0.421], ["O", 0.0888, 0.9193, 0.7366], ["O", 0.6425, 0.1226, 0.0101], ["O", 0.0014, 0.4446, 0.5783], ["Si", 0.6216, 0.9167, 0.3813], ["O", 0.2974, 0.0129, 0.9384], ["O", 0.6665, 0.1651, 0.2159], ["Si", 0.7726, 0.792, 0.9637], ["O", 0.4067, 0.0705, 0.5318], ["O", 0.2186, 0.6777, 0.1767], ["Si", 0.0206, 0.7652, 0.4756], ["O", 0.0138, 0.0321, 0.2707], ["O", 0.7503, 0.3732, 0.2192], ["O", 0.2842, 0.3588, 0.3782], ["O", 0.9809, 0.4474, 0.363], ["O", 0.7945, 0.0198, 0.1223], ["Ge", 0.3132, 0.8724, 0.9347], ["Si", 0.9976, 0.9407, 0.6433], ["O", 0.3548, 0.3219, 0.1612], ["O", 0.5112, 0.3949, 0.3196], ["Si", 0.4411, 0.4184, 0.6294], ["Si", 0.64, 0.8205, 0.6278], ["O", 0.07, 0.6138, 0.0372], ["Ge", 0.743, 0.2522, 0.298], ["Ge", 0.7975, 0.9701, 0.7858], ["O", 0.6763, 0.6925, 0.6165], ["O", 0.1521, 0.7734, 0.4649], ["O", 0.9262, 0.8566, 0.1795], ["O", 0.3719, 0.9812, 0.3447], ["O", 0.1635, 0.7205, 0.6606], ["Ge", 0.393, 0.3169, 0.2969], ["O", 0.4394, 0.3715, 0.9576], ["O", 0.3423, 0.708, 0.5542], ["Si", 0.2278, 0.8062, 0.153], ["Ge", 0.9082, 0.4021, 0.878], ["O", 0.7366, 0.0946, 0.8154], ["O", 0.6273, 0.8687, 0.5049], ["O", 0.6614, 0.7706, 0.8929], ["Ge", 0.3222, 0.3862, 0.0383], ["Ge", 0.1361, 0.7922, 0.7783], ["O", 0.5268, 0.6716, 0.4522], ["Ge", 0.8235, 0.3601, 0.0958], ["Si", 0.0845, 0.1446, 0.5435], ["O", 0.2786, 0.5221, 0.0461], ["O", 0.323, 0.0448, 0.731], ["O", 0.1598, 0.5151, 0.4604], ["O", 0.9704, 0.8251, 0.584], ["O", 0.9371, 0.4391, 0.1271], ["O", 0.2671, 0.9092, 0.5792], ["O", 0.158, 0.151, 0.8397], ["O", 0.9058, 0.0073, 0.708], ["Si", 0.7306, 0.1308, 0.1054], ["Ge", 0.0263, 0.4077, 0.2338], ["O", 0.7317, 0.8867, 0.6925], ["O", 0.2142, 0.8245, 0.0237], ["O", 0.0426, 0.7314, 0.8615], ["O", 0.7374, 0.9065, 0.3171], ["O", 0.1125, 0.364, 0.7555], ["Si", 0.0295, 0.5122, 0.4687], ["O", 0.4464, 0.8227, 0.9416], ["Ge", 0.1235, 0.2849, 0.876], ["Ge", 0.5897, 0.3805, 0.4382], ["O", 0.558, 0.995, 0.8608], ["Ge", 0.7901, 0.8944, 0.1844], ["O", 0.8655, 0.6968, 0.9696], ["Si", 0.9844, 0.6433, 0.9395], ["O", 0.2703, 0.8113, 0.8158], ["O", 0.9944, 0.3021, 0.9346], ["O", 0.4247, 0.1869, 0.3424], ["O", 0.3582, 0.5544, 0.4028], ["Si", 0.4063, 0.8663, 0.2919], ["O", 0.032, 0.0243, 0.5484], ["O", 0.3204, 0.4373, 0.5795], ["Si", 0.4445, 0.0743, 0.405], ["O", 0.9848, 0.6373, 0.4723], ["O", 0.533, 0.8268, 0.7092], ["O", 0.9807, 0.8385, 0.3748], ["O", 0.5642, 0.2199, 0.8432], ["Si", 0.3008, 0.0349, 0.6022], ["O", 0.8961, 0.3625, 0.742], ["O", 0.0452, 0.2668, 0.2196], ["Ge", 0.5965, 0.597, 0.551], ["O", 0.5066, 0.3397, 0.5456], ["O", 0.0206, 0.2314, 0.6188], ["Si", 0.017, 0.9006, 0.2648], ["O", 0.8273, 0.2185, 0.0821], ["O", 0.8623, 0.1882, 0.3386], ["O", 0.1405, 0.4824, 0.2], ["Si", 0.2813, 0.1008, 0.842], ["O", 0.7286, 0.811, 0.0879], ["O", 0.5059, 0.5337, 0.6409], ["Si", 0.2349, 0.7815, 0.5668], ["O", 0.6828, 0.2768, 0.4217]]}, "structure_after_r2scan": {"lattice_angstrom": [[12.792, 0.484, 0.014], [0.484, 12.17, 0.126], [0.014, 0.126, 12.217]], "sites_fractional": [["O", 0.3508, 0.8369, 0.1803], ["Ge", 0.9942, 0.1706, 0.3031], ["O", 0.1398, 0.87, 0.2138], ["O", 0.8039, 0.4247, 0.9621], ["Si", 0.6199, 0.095, 0.879], ["O", 0.5363, 0.8428, 0.2993], ["O", 0.6518, 0.4811, 0.4788], ["O", 0.9793, 0.5388, 0.8804], ["Si", 0.1706, 0.574, 0.118], ["O", 0.4234, 0.3482, 0.7423], ["O", 0.2058, 0.3232, 0.9867], ["Si", 0.2791, 0.4749, 0.4546], ["O", 0.2054, 0.1273, 0.5696], ["Si", 0.3909, 0.6768, 0.4527], ["O", 0.5656, 0.0253, 0.3967], ["O", 0.3579, 0.7836, 0.3791], ["Ge", 0.5552, 0.8492, 0.8566], ["Si", 0.4412, 0.2801, 0.8549], ["O", 0.3544, 0.1936, 0.8694], ["Si", 0.0153, 0.3638, 0.6731], ["O", 0.819, 0.9009, 0.8939], ["O", 0.0715, 0.1908, 0.4157], ["O", 0.0734, 0.9283, 0.7451], ["O", 0.6832, 0.1152, 0.9892], ["O", 0.0097, 0.4605, 0.5808], ["Si", 0.6196, 0.9016, 0.3773], ["O", 0.3036, 0.002, 0.9393], ["O", 0.6731, 0.1817, 0.196], ["Si", 0.7754, 0.7974, 0.9632], ["O", 0.3961, 0.0513, 0.5246], ["O", 0.2172, 0.67, 0.189], ["Si", 0.0275, 0.7755, 0.4751], ["O", 0.0162, 0.0393, 0.2535], ["O", 0.7513, 0.3846, 0.216], ["O", 0.2877, 0.3698, 0.3759], ["O", 0.9873, 0.4583, 0.3653], ["O", 0.8144, 0.03, 0.1379], ["Ge", 0.3175, 0.8593, 0.9313], ["Si", 0.992, 0.9498, 0.6438], ["O", 0.3546, 0.3162, 0.1618], ["O", 0.5039, 0.3952, 0.3168], ["Si", 0.4371, 0.4115, 0.6287], ["Si", 0.6477, 0.8046, 0.6271], ["O", 0.0683, 0.6245, 0.0501], ["Ge", 0.742, 0.2576, 0.2884], ["Ge", 0.7866, 0.9552, 0.7635], ["O", 0.6655, 0.6697, 0.6262], ["O", 0.1545, 0.7711, 0.47], ["O", 0.9333, 0.8534, 0.1829], ["O", 0.3782, 0.991, 0.3216], ["O", 0.1573, 0.7245, 0.6695], ["Ge", 0.3934, 0.3199, 0.2972], ["O", 0.4245, 0.3658, 0.9547], ["O", 0.3353, 0.7005, 0.5694], ["Si", 0.2341, 0.7969, 0.1567], ["Ge", 0.9186, 0.4157, 0.8818], ["O", 0.6969, 0.0686, 0.7759], ["O", 0.6336, 0.8483, 0.5007], ["O", 0.6678, 0.768, 0.9011], ["Ge", 0.3141, 0.3823, 0.0389], ["Ge", 0.1303, 0.7993, 0.7863], ["O", 0.5158, 0.6657, 0.4649], ["Ge", 0.8292, 0.3726, 0.0965], ["Si", 0.0826, 0.1511, 0.5415], ["O", 0.2694, 0.5212, 0.0463], ["O", 0.321, 0.0422, 0.728], ["O", 0.1601, 0.5229, 0.4587], ["O", 0.9765, 0.8346, 0.5835], ["O", 0.9316, 0.4531, 0.1319], ["O", 0.2555, 0.9075, 0.5846], ["O", 0.1631, 0.1495, 0.8455], ["O", 0.8872, 0.0097, 0.6945], ["Si", 0.7491, 0.1392, 0.0954], ["Ge", 0.0239, 0.415, 0.234], ["O", 0.7508, 0.8507, 0.6795], ["O", 0.2303, 0.8073, 0.0246], ["O", 0.0423, 0.7407, 0.8706], ["O", 0.7314, 0.8969, 0.3118], ["O", 0.1153, 0.366, 0.7579], ["Si", 0.035, 0.5234, 0.4673], ["O", 0.4471, 0.8025, 0.9255], ["Ge", 0.1265, 0.2858, 0.8808], ["Ge", 0.5811, 0.3716, 0.4357], ["O", 0.5525, 0.9878, 0.8958], ["Ge", 0.8001, 0.8984, 0.1868], ["O", 0.8702, 0.7009, 0.9742], ["Si", 0.9893, 0.6506, 0.9469], ["O", 0.2608, 0.816, 0.8136], ["O", 0.0012, 0.3065, 0.9387], ["O", 0.4285, 0.1907, 0.3526], ["O", 0.3506, 0.5668, 0.402], ["Si", 0.4093, 0.8643, 0.2924], ["O", 0.0305, 0.0356, 0.5539], ["O", 0.322, 0.4436, 0.5771], ["Si", 0.4418, 0.068, 0.4013], ["O", 0.9887, 0.6518, 0.4662], ["O", 0.5507, 0.8402, 0.7121], ["O", 0.9933, 0.8581, 0.3753], ["O", 0.5528, 0.2099, 0.8533], ["Si", 0.2945, 0.0298, 0.5997], ["O", 0.9068, 0.3815, 0.7445], ["O", 0.0375, 0.2724, 0.2153], ["Ge", 0.5879, 0.5825, 0.5592], ["O", 0.5025, 0.331, 0.5435], ["O", 0.0252, 0.244, 0.6177], ["Si", 0.0228, 0.9063, 0.2563], ["O", 0.8356, 0.2293, 0.076], ["O", 0.8616, 0.194, 0.3329], ["O", 0.1375, 0.4766, 0.2006], ["Si", 0.2837, 0.0949, 0.8433], ["O", 0.7376, 0.8286, 0.0868], ["O", 0.5021, 0.5195, 0.648], ["Si", 0.2288, 0.7797, 0.576], ["O", 0.6759, 0.2666, 0.4113]]}, "run_times": ["r²SCAN and HSE06 on the channel in our DFT code, 2 runs (3 to 12 atoms): 10 to 58 s each on 16 vCPUs (AMD EPYC).", "melt, quench and vibrations of the glass with PET-MAD, 6 runs (114 atoms): 1,279 to 2,424 s each on 4 vCPUs (AMD EPYC, Intel Xeon).", "r²SCAN relaxation of the glass in our DFT code, 6 runs (114 atoms): 92 to 279 s each on 16 vCPUs (AMD EPYC, Intel Xeon).", "levels of the glass in our DFT code, once with HSE06 and twice with dielectric-dependent PBE0, 6 runs (114 atoms): 265 to 495 s each on 16 vCPUs (AMD EPYC, Intel Xeon).", "melt and quench of the film with PET-MAD, 16 runs (147 atoms): 1,094 to 2,030 s each on 4 vCPUs (AMD EPYC, Intel Xeon).", "relaxation of the sheet on the film with PET-MAD and D3, 16 runs (183 atoms): 310 to 762 s each on 4 vCPUs (AMD EPYC, Intel Xeon).", "r²SCAN+rVV10 relaxation of the stack in our DFT code, 16 runs (183 atoms): 74 to 275 s each on 16 vCPUs (AMD EPYC)."]}